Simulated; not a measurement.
{"formula": "Li8Pb3", "space_group": "R-3m", "property": "orbital make-up of the electronic states", "method": {"name": "r²SCAN, with Löwdin's projections of the states", "program": "our DFT code", "known_error": "In our tests on 61 crystals, our DFT code and VASP agreed within 0.05 eV on a centre and 1 point on a share nine times in ten, but another choice of orbitals often changes a share by 10 to 60% of itself, and typically moves a centre by 0.1 eV, or by 0.3 for an early metal's d and 0.7 for a metal's p."}, "notes": ["Our DFT code projects the states on free atoms' orbitals, made orthogonal by Löwdin's method, and our own script averages over energy, so counts and shares are approximate.", "A shell's centre is the mean energy of the middle 80% of its filled states, over all its element's atoms, and its marks are the means around their 10% and 90% points. Its count includes its share of the bonds, so a formally empty shell has one too.", "Energies are from the Fermi level, and states are counted down to −17 eV. A shell may have gaps between its marks, so its centre is a mean and needn't be a level. Weight in a distant band can pull a mark far out, and the centre too.", "Densities of states are of both spins, and are converged to about 5%, except beside narrow peaks and in dips. Those at the Fermi level are averaged over about 0.1 eV, so beside a steep edge they take in its tail.", "The rest of the states lies in shells that aren't named, such as most elements' outer s, or in no orbital, as between the atoms. Most metals' empty p shells aren't projected on, so their neighbours' counts and shares take in part of that weight.", "These states are calculated without spin–orbit coupling, which would split Pb 6p."], "values": {"filled_shells": {"Pb 6s": {"electrons_per_atom": 1.6, "centre_eV": -8.47, "lower_mark_eV": -9.6, "upper_mark_eV": -5.7}, "Pb 6p": {"electrons_per_atom": 3.7, "centre_eV": -1.7, "lower_mark_eV": -3.1, "upper_mark_eV": -0.4}}, "states_at_the_fermi_level_per_eV_per_atom": 0.19, "mean_states_per_eV_per_atom_in_ranges_from_the_fermi_level": {"−1.5 to 0 eV": 0.36, "−0.3 to 0 eV": 0.24, "0 to 0.3 eV": 0.18, "0 to 1.5 eV": 0.17}, "shares_at_the_fermi_level_percent": {"Pb 6p": 82, "Pb 6s": 2, "the rest": 15}, "states_at_the_fermi_level_per_eV_per_atom_of_its_element": {"Pb 6s": 0.015, "Pb 6p": 0.58}}, "structure": {"cell": {"a": 4.742, "c": 32.027}, "sites": [["Li", "6c", 0, 0, 0.0883], ["Li", "6c", 0, 0, 0.1787], ["Li", "6c", 0, 0, 0.273], ["Li", "6c", 0, 0, 0.362], ["Pb", "3a", 0, 0, 0], ["Pb", "6c", 0, 0, 0.4528]], "relaxed_in": "r²SCAN", "starting_structure": "a measured one from the Crystallography Open Database"}, "ground_state": {"method": "r²SCAN", "program": "our DFT code", "energy_above_hull_meV_per_atom": 0, "magnetic_order": "none"}, "notes_on_the_results": {"notes": ["Within 1.5 eV of the Fermi level the density of states, per eV and atom and averaged over about 0.1 eV, is highest (0.42) at −1.10 eV. Within 1.5 eV of the Fermi level it is lowest (0.11) at +0.90 eV."]}, "run_times": {"this_property": ["Our DFT code, r²SCAN single point with density of states (11 atoms, 9×9×9 k-mesh, 16×16×16 k-mesh for the density of states): 21 s on 16 vCPUs (AMD EPYC)."]}}